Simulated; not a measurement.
{"formula": "CdSiO3", "space_group": "P2_1/c", "property": "effective masses", "method": {"name": "r²SCAN without spin–orbit coupling or phonons, as the bare bands' conductivity masses, averaged over each edge's carriers at 300 K", "program": "The DFT code and BoltzTraP2 26.3.1", "known_error": "We have no test on bands as narrow as its holes', whose masses depend strongly on the functional, and whose real carriers often hop as small polarons, while in our tests the electrons' masses of 12 semiconductors were 8% off HSE06's."}, "notes": ["A carrier's mass is the harmonic mean over directions.", "The distance to the next band is the least at one k-point, among the states within 0.1 eV of the edge.", "A density-of-states mass gives the effective density of states at 300 K, and can lie under the conductivity mass where a band isn't parabolic.", "Coordinates of k are in the reciprocal axes of the conventional cell.", "The remaining notes are on the crystal's structure and ground state.", "The gap in r²SCAN is typically 20 to 30% too narrow, by our tests."], "structure": {"cell": {"a": 6.977, "b": 7.279, "c": 15.084, "beta": 94.83}, "sites": [["Cd", "4e", 0.0121, 0.1241, 0.2485], ["Cd", "4e", 0.2506, 0.6282, 0.5996], ["Cd", "4e", 0.2538, 0.1203, 0.6017], ["Si", "4e", 0.2385, 0.1615, 0.91], ["Si", "4e", 0.2393, 0.5891, 0.9103], ["Si", "4e", 0.4536, 0.6238, 0.3014], ["O", "4e", 0.0425, 0.1239, 0.8463], ["O", "4e", 0.0419, 0.6291, 0.8486], ["O", "4e", 0.2261, 0.1198, 0.0132], ["O", "4e", 0.2309, 0.6289, 0.0145], ["O", "4e", 0.2984, 0.1243, 0.4003], ["O", "4e", 0.3049, 0.6242, 0.2136], ["O", "4e", 0.3173, 0.1254, 0.2044], ["O", "4e", 0.415, 0.6979, 0.8664], ["O", "4e", 0.4155, 0.0548, 0.8657]], "relaxed_in": "r²SCAN", "starting_structure": "a measured one from the Crystallography Open Database"}, "values": {"electron_mass_mₑ": 0.4, "electron_masses_by_direction_mₑ": {"at 10° from [10−1]": 0.42, "across that direction": 0.39}, "electron_density_of_states_mass_mₑ": 0.39, "effective_density_of_conduction_states_at_300_K_per_cm3": 6.2e+18, "conduction_bottom_at": "Γ", "distance_to_the_next_conduction_band_eV": 0.79, "hole_mass_mₑ": 12, "hole_masses_by_direction_mₑ": {"at 15° from [101]": 7.9, "at 26° from [10−1]": 14, "along b": 16}, "hole_density_of_states_mass_mₑ": 9.5, "effective_density_of_valence_states_at_300_K_per_cm3": 7.3e+20, "valence_top_at": "near k = (0.46, 0, 0.33)", "distance_to_the_next_valence_band_eV": 0.0}, "ground_state": {"method": "r²SCAN", "program": "dft", "energy_above_hull_meV_per_atom": 0, "magnetic_order": "none"}, "run_times": {"this_property": ["r²SCAN single point with band energies, 7 runs (60 atoms, 18 k-points): from 26 s (bands at 1 k-point) to 7.9 min (bands at 320 k-points) on 16 vCPUs (Intel Xeon), summing to 23 min.", "BoltzTraP2, band interpolation and Boltzmann transport (60 atoms, 18 bands, 388 irreducible k-points): 17 s on 4 vCPUs (AMD EPYC).", "Together these used 6.1 vCPU-hours."]}}